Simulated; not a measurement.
{"material": "β-Al₁.₂₅Ga₀.₇₅O₃/β-Al₁.₅Ga₀.₅O₃ on β-Al₁.₂₅Ga₀.₇₅O₃(001)", "family": "junctions of β-Ga₂O₃'s alloys", "design": {"substrate": "beta-Al1.25Ga0.75O3", "face": "001", "first": "beta-Al1.25Ga0.75O3", "second": "beta-Al1.5Ga0.5O3"}, "junction": "β-Al₁.₂₅Ga₀.₇₅O₃/β-Al₁.₅Ga₀.₅O₃ on β-Al₁.₂₅Ga₀.₇₅O₃(001)", "structure": "β-gallia", "substrate": "β-Al₁.₂₅Ga₀.₇₅O₃", "face": "(001)", "method": {"program": "dft", "version": "0.2.0 for most permittivities and relaxations of superlattices", "settings": "PAW at 520 eV. Each layer is relaxed in r²SCAN as a strained bulk crystal. Its band edges are those of a dielectric-dependent hybrid, which is PBE0 with its share of exact exchange set once to the inverse of the layer's electronic permittivity in r²SCAN. r²SCAN adds the shifts from a finer k-mesh and from spin–orbit coupling. The potentials at the atoms of an r²SCAN superlattice line up the two layers, whose middles are held while the interfaces relax, and the barriers are the mean of its two interfaces'."}, "check_against_measurements": {"summary": "The barrier for electrons was compared with 10 measured junctions of β-(Al,Ga)₂O₃ on β-Ga₂O₃ (Bhuiyan et al., 2020, 2021 and 2023; Wakabayashi et al., 2018), each a valence offset from photoemission plus measured gaps, with up to 52% Al, which was rounded to eighths. Its mean error was 0.07 eV in a value and 0.12 eV in a change between two junctions, but nine of the ten come from one laboratory and are uncertain by 0.15 to 0.2 eV, and four are on (100), which isn't offered here since its calculated value depends by up to 0.2 eV on where the alloy's cell is cut. The barrier for holes, on which the type of alignment rests, failed its check, and the face's effect, alloys with In or more Al, other substrates and the gaps are unchecked.", "properties": {"barrier for electrons": {"bar": "met", "least_change_taken_as_resolved": "0.2 eV"}}, "failed": {"barrier for holes": "an error in a change of 0.133 eV, against a bar of 0.06 and 0.125 for predicting no change"}}, "warnings": "An alloy is one small ordered cell, the interfaces are undoped, and the atoms don't vibrate. Whether a layer could be grown, or would relax its strain, separate or take another structure, is untested.", "definitions": "The barrier for electrons is the second layer's conduction edge less the first's, and that for holes is the first's valence edge less the second's. Of the four methods, the last is the result, and the only one that the check against measurements speaks of. The substrate only sets the lattice in the plane. Strain is positive under tension, against a lattice that in an alloy is interpolated linearly between calculated ones.", "barriers_from_the_first_layer_into_the_second_eV": {"r²SCAN": {"electrons": 0.169, "holes": 0.024}, "HSE06": {"electrons": 0.154, "holes": 0.03}, "dielectric-dependent hybrid": {"electrons": 0.184, "holes": 0.087}, "that hybrid with spin–orbit coupling": {"electrons": 0.184, "holes": 0.087}}, "calculated_alignment": "between straddling and staggered, as one barrier is under 0.1 eV", "layers": [{"material": "β-Al₁.₂₅Ga₀.₇₅O₃", "is_an_ordered_model_of_an_alloy": true, "strains_along_the_cell_vectors_in_the_plane_percent": [0.0, 0.0], "principal_strains_in_the_plane_percent": [0.0, 0.0], "strain_along_the_growth_percent": -0.11, "mean_bonds_A": {"Al–O": 1.93, "Al–O in tetrahedra": 1.783, "Ga–O in tetrahedra": 1.836}, "electronic_permittivity_r2scan": 3.25, "share_of_exact_exchange": 0.308, "orbitals_of_the_edges_r2scan": {"valence": {"O 2p": 0.981, "Al 3p": 0.006, "Ga 4p": 0.006}, "conduction": {"O 2s": 0.308, "O 2p": 0.065, "Al 3s": 0.233, "Al 3p": 0.005, "Ga 4s": 0.38, "Ga 4p": 0.009}}, "gap_eV": {"r²SCAN": 4.203, "HSE06": 5.343, "dielectric-dependent hybrid": 6.701, "that hybrid with spin–orbit coupling": 6.701}, "structure_before_relaxing_A": {"symbols": ["O", "O", "O", "O", "O", "O", "O", "O", "O", "O", "O", "O", "Al", "Al", "Al", "Al", "Al", "Ga", "Ga", "Ga"], "cell": [[11.975, 0.0, 0.0], [0.0, 2.958, 0.0], [-1.372585, 0.0, 5.521966]], "positions": [[1.824891, 0.0, 0.607416], [7.812391, 1.479, 0.607416], [5.586846, 0.0, 1.419145], [11.574346, 1.479, 1.419145], [9.303506, 0.0, 2.413099], [3.316006, 1.479, 2.413099], [1.29891, 0.0, 3.108867], [7.28641, 1.479, 3.108867], [5.01557, 0.0, 4.102821], [-0.97193, 1.479, 4.102821], [8.777525, 0.0, 4.91455], [2.790025, 1.479, 4.91455], [7.472508, 0.0, 1.733897], [1.485008, 1.479, 1.733897], [3.129907, 0.0, 3.788069], [9.117407, 1.479, 3.788069], [10.61587, 0.0, 1.132003], [4.62837, 1.479, 1.132003], [-0.013455, 0.0, 4.389963], [5.974045, 1.479, 4.389963]]}, "structure_after_relaxing_A": {"symbols": ["O", "O", "O", "O", "O", "O", "O", "O", "O", "O", "O", "O", "Al", "Al", "Al", "Al", "Al", "Ga", "Ga", "Ga"], "cell": [[11.975, 0.0, 0.0], [0.0, 2.958, 0.0], [-1.40248, 0.0, 5.516134]], "positions": [[1.77551, 0.0, 0.654112], [7.805622, 1.479, 0.640788], [5.653427, 0.0, 1.434917], [11.550552, 1.479, 1.408937], [9.306945, -0.0, 2.388745], [3.261224, 1.479, 2.412826], [1.291428, -0.0, 3.087577], [7.324109, 1.479, 3.107372], [4.928849, -0.0, 4.078783], [-1.04264, 1.479, 4.078169], [8.811612, 0.0, 4.920395], [2.761918, 1.479, 4.868961], [7.490085, 0.0, 1.754527], [1.427447, 1.479, 1.753125], [3.104338, -0.0, 3.74991], [9.116916, 1.479, 3.78177], [10.609317, -0.0, 1.13047], [4.616356, 1.479, 1.125934], [-0.029895, 0.0, 4.397177], [5.962082, 1.479, 4.386839]]}}, {"material": "β-Al₁.₅Ga₀.₅O₃", "is_an_ordered_model_of_an_alloy": true, "strains_along_the_cell_vectors_in_the_plane_percent": [0.47, 0.54], "principal_strains_in_the_plane_percent": [0.47, 0.54], "strain_along_the_growth_percent": -0.38, "mean_bonds_A": {"Al–O": 1.933, "Al–O in tetrahedra": 1.774, "Ga–O in tetrahedra": 1.84}, "electronic_permittivity_r2scan": 3.16, "share_of_exact_exchange": 0.316, "orbitals_of_the_edges_r2scan": {"valence": {"O 2p": 0.98, "Al 3p": 0.01}, "conduction": {"O 2s": 0.3, "O 2p": 0.084, "Al 3s": 0.26, "Al 3p": 0.016, "Ga 4s": 0.337}}, "gap_eV": {"r²SCAN": 4.396, "HSE06": 5.528, "dielectric-dependent hybrid": 6.972, "that hybrid with spin–orbit coupling": 6.972}, "structure_before_relaxing_A": {"symbols": ["O", "O", "O", "O", "O", "O", "O", "O", "O", "O", "O", "O", "Al", "Al", "Al", "Al", "Al", "Ga", "Al", "Ga"], "cell": [[11.975, 0.0, 0.0], [0.0, 2.958, 0.0], [-1.365767, 0.0, 5.482274]], "positions": [[1.825641, 0.0, 0.60305], [7.813141, 1.479, 0.60305], [5.588598, 0.0, 1.408944], [11.576098, 1.479, 1.408944], [9.306485, 0.0, 2.395754], [3.318985, 1.479, 2.395754], [1.302748, 0.0, 3.08652], [7.290248, 1.479, 3.08652], [5.020635, 0.0, 4.07333], [-0.966865, 1.479, 4.07333], [8.783593, 0.0, 4.879224], [2.796093, 1.479, 4.879224], [7.474649, 0.0, 1.721434], [1.487149, 1.479, 1.721434], [3.134584, 0.0, 3.76084], [9.122084, 1.479, 3.76084], [10.617268, 0.0, 1.123866], [4.629768, 1.479, 1.123866], [-0.008034, 0.0, 4.358408], [5.979466, 1.479, 4.358408]]}, "structure_after_relaxing_A": {"symbols": ["O", "O", "O", "O", "O", "O", "O", "O", "O", "O", "O", "O", "Al", "Al", "Al", "Al", "Al", "Ga", "Al", "Ga"], "cell": [[11.975, 0.0, 0.0], [0.0, 2.958, 0.0], [-1.39104, 0.0, 5.478032]], "positions": [[1.724972, -0.0, 0.597236], [7.817035, 1.479, 0.634354], [5.662802, 0.0, 1.433754], [11.545634, 1.479, 1.407199], [9.329773, 0.0, 2.378581], [3.237792, 1.479, 2.383704], [1.254187, -0.0, 3.099451], [7.346168, 1.479, 3.094328], [4.921158, -0.0, 4.044278], [-0.961674, 1.479, 4.070833], [8.858988, 0.0, 4.880796], [2.766925, 1.479, 4.843678], [7.502792, 0.0, 1.751148], [1.415652, 1.479, 1.721337], [3.081168, -0.0, 3.726884], [9.168308, 1.479, 3.756695], [10.624508, 0.0, 1.122843], [4.623632, 1.479, 1.129481], [-0.040548, -0.0, 4.355189], [5.960328, 1.479, 4.348551]]}}], "superlattice": {"thicknesses_A": {"β-Al₁.₂₅Ga₀.₇₅O₃": 13.8, "β-Al₁.₅Ga₀.₅O₃": 13.7}, "atoms_held": [1, 4, 7, 10, 13, 16, 19, 21, 23, 25, 26, 28, 31, 34, 37, 39, 41, 44, 46, 48, 51, 53, 54, 56, 58, 60, 63, 66, 69, 72, 75, 78, 80, 82, 85, 88, 91, 93, 95, 98], "structure_before_relaxing_A": {"symbols": ["O", "O", "O", "O", "O", "O", "O", "O", "O", "O", "O", "O", "O", "O", "O", "O", "O", "O", "O", "O", "O", "O", "O", "O", "O", "O", "O", "O", "O", "O", "Al", "Al", "Al", "Al", "Al", "Al", "Al", "Al", "Al", "Al", "Al", "Al", "Al", "Ga", "Ga", "Ga", "Ga", "Ga", "Ga", "Ga", "O", "O", "O", "O", "O", "O", "O", "O", "O", "O", "O", "O", "O", "O", "O", "O", "O", "O", "O", "O", "O", "O", "O", "O", "O", "O", "O", "O", "O", "O", "Al", "Al", "Al", "Al", "Al", "Al", "Al", "Al", "Al", "Al", "Al", "Al", "Ga", "Ga", "Al", "Al", "Al", "Ga", "Ga", "Ga"], "cell": [[11.975, 0.0, 0.0], [0.0, 2.958, 0.0], [4.9912, 0.0, 27.485415]], "positions": [[1.77551, 0.0, 0.654112], [12.34803, 0.0, 6.170246], [10.94555, 0.0, 11.68638], [7.805622, 1.479, 0.640788], [6.403142, 1.479, 6.156922], [5.000662, 1.479, 11.673056], [5.653427, 0.0, 1.434917], [4.250947, 0.0, 6.951051], [2.848467, 0.0, 12.467185], [11.550552, 1.479, 1.408937], [10.148072, 1.479, 6.925071], [8.745592, 1.479, 12.441205], [9.306945, 0.0, 2.388745], [7.904465, 0.0, 7.904879], [6.501985, 0.0, 13.421013], [3.261224, 1.479, 2.412826], [1.858744, 1.479, 7.92896], [12.431264, 1.479, 13.445094], [1.291428, 0.0, 3.087577], [11.863948, 0.0, 8.603711], [7.324109, 1.479, 3.107372], [5.921629, 1.479, 8.623506], [4.928849, 0.0, 4.078783], [3.526369, 0.0, 9.594917], [10.93236, 1.479, 4.078169], [9.52988, 1.479, 9.594303], [8.811612, 0.0, 4.920395], [7.409132, 0.0, 10.436529], [2.761918, 1.479, 4.868961], [13.334438, 1.479, 10.385095], [7.490085, 0.0, 1.754527], [6.087605, 0.0, 7.270661], [4.685125, 0.0, 12.786795], [1.427447, 1.479, 1.753125], [11.999967, 1.479, 7.269259], [10.597487, 1.479, 12.785393], [3.104338, 0.0, 3.74991], [1.701858, 0.0, 9.266044], [9.116916, 1.479, 3.78177], [7.714436, 1.479, 9.297904], [10.609317, 0.0, 1.13047], [9.206837, 0.0, 6.646604], [7.804357, 0.0, 12.162738], [4.616356, 1.479, 1.125934], [3.213876, 1.479, 6.642068], [13.786396, 1.479, 12.158202], [11.945105, 0.0, 4.397177], [10.542625, 0.0, 9.913311], [5.962082, 1.479, 4.386839], [4.559602, 1.479, 9.902973], [9.498252, 0.0, 17.126587], [8.107212, 0.0, 22.604619], [3.615315, 1.479, 17.163705], [14.199275, 1.479, 22.641737], [13.436082, 0.0, 17.963105], [12.045042, 0.0, 23.441137], [7.343914, 1.479, 17.93655], [5.952874, 1.479, 23.414582], [5.128053, 0.0, 18.907932], [15.712013, 0.0, 24.385964], [11.011072, 1.479, 18.913055], [9.620032, 1.479, 24.391087], [10.418507, 0.0, 14.15077], [9.027467, 0.0, 19.628802], [7.636427, 0.0, 25.106834], [4.535488, 1.479, 14.145647], [15.119448, 1.479, 19.623679], [13.728408, 1.479, 25.101711], [14.085478, 0.0, 15.095597], [12.694438, 0.0, 20.573629], [11.303398, 0.0, 26.051661], [8.202646, 1.479, 15.122152], [6.811606, 1.479, 20.600184], [5.420566, 1.479, 26.078216], [6.048308, 0.0, 15.932115], [4.657268, 0.0, 21.410147], [15.241228, 0.0, 26.888179], [11.931245, 1.479, 15.894997], [10.540205, 1.479, 21.373029], [9.149165, 1.479, 26.851061], [15.276072, 0.0, 18.280499], [13.885032, 0.0, 23.758531], [9.188932, 1.479, 18.250688], [7.797892, 1.479, 23.72872], [12.245488, 0.0, 14.778203], [10.854448, 0.0, 20.256235], [9.463408, 0.0, 25.734267], [6.357628, 1.479, 14.808014], [4.966588, 1.479, 20.286046], [15.550548, 1.479, 25.764078], [6.422788, 0.0, 17.652194], [5.031748, 0.0, 23.130226], [12.396912, 1.479, 17.658832], [11.005872, 1.479, 23.136864], [9.123772, 0.0, 15.406508], [7.732732, 0.0, 20.88454], [6.341692, 0.0, 26.362572], [3.149648, 1.479, 15.39987], [13.733608, 1.479, 20.877902], [12.342568, 1.479, 26.355934]]}, "structure_after_relaxing_A": {"symbols": ["O", "O", "O", "O", "O", "O", "O", "O", "O", "O", "O", "O", "O", "O", "O", "O", "O", "O", "O", "O", "O", "O", "O", "O", "O", "O", "O", "O", "O", "O", "Al", "Al", "Al", "Al", "Al", "Al", "Al", "Al", "Al", "Al", "Al", "Al", "Al", "Ga", "Ga", "Ga", "Ga", "Ga", "Ga", "Ga", "O", "O", "O", "O", "O", "O", "O", "O", "O", "O", "O", "O", "O", "O", "O", "O", "O", "O", "O", "O", "O", "O", "O", "O", "O", "O", "O", "O", "O", "O", "Al", "Al", "Al", "Al", "Al", "Al", "Al", "Al", "Al", "Al", "Al", "Al", "Ga", "Ga", "Al", "Al", "Al", "Ga", "Ga", "Ga"], "cell": [[11.975, 0.0, 0.0], [0.0, 2.958, 0.0], [4.9912, 0.0, 27.485415]], "positions": [[1.733508, 0.0, 0.594975], [12.34803, 0.0, 6.170246], [10.930473, -0.0, 11.702376], [7.807733, 1.479, 0.643111], [6.403142, 1.479, 6.156922], [5.00371, 1.479, 11.67197], [5.660937, -0.0, 1.442124], [4.250947, 0.0, 6.951051], [2.843838, -0.0, 12.468871], [11.547657, 1.479, 1.432276], [10.148072, 1.479, 6.925071], [8.740481, 1.479, 12.432083], [9.305966, -0.0, 2.394757], [7.904465, 0.0, 7.904879], [6.52238, 0.0, 13.415173], [3.253155, 1.479, 2.396806], [1.858744, 1.479, 7.92896], [12.412451, 1.479, 13.448532], [1.291009, 0.0, 3.077588], [11.863948, 0.0, 8.603711], [7.325745, 1.479, 3.11075], [5.921629, 1.479, 8.623506], [4.925108, 0.0, 4.075162], [3.526369, 0.0, 9.594917], [10.929612, 1.479, 4.087383], [9.52988, 1.479, 9.594303], [8.811612, 0.0, 4.920395], [7.405489, 0.0, 10.430229], [2.761918, 1.479, 4.868961], [13.331163, 1.479, 10.387741], [7.495035, -0.0, 1.758358], [6.087605, 0.0, 7.270661], [4.687447, 0.0, 12.78711], [1.427568, 1.479, 1.719653], [11.999967, 1.479, 7.269259], [10.580647, 1.479, 12.805928], [3.094073, 0.0, 3.744692], [1.701858, 0.0, 9.266044], [9.116781, 1.479, 3.785912], [7.714436, 1.479, 9.297904], [10.61849, -0.0, 1.151652], [9.206837, 0.0, 6.646604], [7.809286, 0.0, 12.147528], [4.626232, 1.479, 1.134513], [3.213876, 1.479, 6.642068], [13.776671, 1.479, 12.162815], [11.945105, 0.0, 4.397177], [10.544679, -0.0, 9.921226], [5.962082, 1.479, 4.386839], [4.559784, 1.479, 9.901367], [9.496369, -0.0, 17.126475], [8.107212, 0.0, 22.604619], [3.619474, 1.479, 17.163494], [14.199275, 1.479, 22.641737], [13.436082, 0.0, 17.963105], [12.046015, 0.0, 23.441535], [7.343914, 1.479, 17.93655], [5.953298, 1.479, 23.414634], [5.128053, 0.0, 18.907932], [15.713392, -0.0, 24.392405], [11.011072, 1.479, 18.913055], [9.620633, 1.479, 24.392273], [10.418288, -0.0, 14.162251], [9.027467, 0.0, 19.628802], [7.636692, -0.0, 25.10725], [4.537266, 1.479, 14.132721], [15.119448, 1.479, 19.623679], [13.729956, 1.479, 25.108324], [14.097731, 0.0, 15.096761], [12.694438, 0.0, 20.573629], [11.30427, -0.0, 26.054072], [8.203328, 1.479, 15.112504], [6.811606, 1.479, 20.600184], [5.421031, 1.479, 26.082899], [6.051352, 0.0, 15.923824], [4.657268, 0.0, 21.410147], [15.245184, -0.0, 26.907282], [11.938825, 1.479, 15.898215], [10.540205, 1.479, 21.373029], [9.151285, 1.479, 26.854307], [15.276072, 0.0, 18.280499], [13.887732, -0.0, 23.762876], [9.188932, 1.479, 18.250688], [7.798588, 1.479, 23.730052], [12.260857, 0.0, 14.784563], [10.854448, 0.0, 20.256235], [9.464085, -0.0, 25.737477], [6.358624, 1.479, 14.794322], [4.966588, 1.479, 20.286046], [15.550505, 1.479, 25.778557], [6.420965, 0.0, 17.648688], [5.031748, 0.0, 23.130226], [12.398162, 1.479, 17.662578], [11.005872, 1.479, 23.136864], [9.118039, -0.0, 15.410214], [7.732732, 0.0, 20.88454], [6.342355, -0.0, 26.363271], [3.160329, 1.479, 15.397795], [13.733608, 1.479, 20.877902], [12.342101, 1.479, 26.362205]]}}, "run_times": ["r²SCAN relaxation of a strained layer in the DFT code, 2 runs (20 atoms): 23 to 52 s each on 16 vCPUs (AMD EPYC, Intel Xeon).", "r²SCAN bands and permittivity of a strained layer in the DFT code, 2 runs (20 atoms): 89 to 208 s each on 16 vCPUs (AMD EPYC, Intel Xeon).", "r²SCAN, HSE06, dielectric-dependent hybrid and spin–orbit levels of a strained layer in the DFT code, 2 runs (20 atoms): 55 to 59 s each on 16 vCPUs (AMD EPYC).", "r²SCAN relaxation of the superlattice (100 atoms): 109 s on 16 vCPUs (AMD EPYC)."]}